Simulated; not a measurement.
{"material": "monolayer InSe on Co(0001)", "family": "contacts to monolayer semiconductors", "design": {"channel": "InSe", "contact": "Co", "face": null}, "system": "monolayer InSe on Co(0001)", "channel": "InSe", "contact": "Co", "contact_structure": "hcp", "contact_face": "(0001)", "method": "One unstrained sheet on a slab of the contact, relaxed in r²SCAN+rVV10 by our DFT code, with 0.1 eV of Gaussian smearing, from a structure that the learned potential PET-MAD had chosen and relaxed. The free sheet's HSE06 band edges, with spin–orbit shifts from r²SCAN in VASP, are placed by the electrostatic potential at the sheet's innermost atoms. The values are the cells' weighted mean.", "check_against_measurements": {"summary": "Against published spectra of 18 monolayers on clean conductors (such as those of Bruix et al.), hole barriers were 0.20 eV off (root mean square, and 0.64 at worst), and the change from one channel to another 0.13 eV off, while three monolayer transistors' electron barriers (Xing et al. and Liu et al.) were 0.16 to 0.63 eV under the calculated ones. The change from one contact to another is much less sure: in those spectra it was 0.23 eV off, no better than predicting no change (0.20), and in devices, mostly of thicker flakes that were calculated as one sheet, it was 0.34 eV off against 0.42, a gain that rests on one laboratory's series, with only 5 of 14 large calculated changes measured at half their size or more. One more measured contact gave no result, as its relaxation didn't settle. A later comparison, with one spectrum each of MoSSe, WSSe, PtTe₂, phosphorene, arsenene and PbI₂ (such as that of Sakano et al.), was worse: their hole barriers were 0.38 eV off (0.73 for phosphorene), and a change of channel 0.41 eV, against 0.73 for predicting none. Beyond those, only the dichalcogenides of Mo and W, PtSe₂, InSe and GaSe were compared. The other properties, the metallic compounds and most of the other contacts weren't.", "properties": {"electron barrier": {"bar": "missed, with an error of 0.23 eV in a change of contact in spectra, against 0.20 for predicting no change, though it met the bar in devices and, over all the spectra, for a change of channel", "least_change_taken_as_resolved": "0.45 eV"}, "hole barrier": {"bar": "missed, with an error of 0.23 eV in a change of contact in spectra, against 0.20 for predicting no change, though it met the bar in devices and, over all the spectra, for a change of channel", "least_change_taken_as_resolved": "0.45 eV"}}, "failed": {"a barrier's change between two contacts, against spectra": "an error in a change of 0.23 eV, against a bar of 0.40 and 0.20 for predicting no change, though it beat that against devices"}}, "limits": "This is an ideal, clean and static contact to an undoped sheet, unlike a metal that is evaporated straight onto one. The free sheet's edges are moved rigidly, which leaves out the contact's screening of the gap and the mixing of their states. Barriers read from transistors can be far lower. Only pure Fe, Co and Ni have spin, and no charge density wave is looked for, though a contact's free top layer can relax into one. The sheet can shift one thin slab's work function by up to about 0.3 eV.", "caution": "Some of these results are doubtful; see the notes after them.", "definitions": "The electron barrier is the sheet's conduction edge less the Fermi level, and the hole barrier the Fermi level less its valence edge. The spacing is between the two facing planes of atoms. The work of separation parts the two without letting either relax.", "free_sheet": {"structure": "GaSe type", "lattice_A": [4.007, 4.007], "ionisation_energy_eV": 6.473, "electron_affinity_eV": 4.061}, "values": {"electron_barrier_eV": 0.289, "hole_barrier_eV": 2.123, "work_function_of_slab_underside_eV": 5.181, "vacuum_level_change_on_adding_sheet_eV": -0.755, "rigid_work_of_separation_J_per_m2": 0.923, "spacing_between_outer_planes_A": 2.327}, "cells": [{"contact_thickness": "5 planes", "contact_strains": [-0.0128, -0.0128], "area_A2": 97.34, "weight": 0.5, "values": {"electron_barrier_eV": 0.285, "hole_barrier_eV": 2.127, "work_function_of_slab_underside_eV": 5.177, "vacuum_level_change_on_adding_sheet_eV": -0.758, "rigid_work_of_separation_J_per_m2": 0.892, "spacing_between_outer_planes_A": 2.334}, "largest_force_eV_per_A": 0.018, "structure_from_learned_potential": {"cell_A": [[-2.004, 10.411, 0.0], [-8.014, -6.941, 0.0], [0.0, 0.0, 29.506]], "symbols": ["In", "In", "Se", "Se", "In", "In", "Se", "Se", "In", "In", "Se", "Se", "In", "In", "Se", "Se", "In", "In", "Se", "Se", "In", "In", "Se", "Se", "In", "In", "Se", "Se", "Co", "Co", "Co", "Co", "Co", "Co", "Co", "Co", "Co", "Co", "Co", "Co", "Co", "Co", "Co", "Co", "Co", "Co", "Co", "Co", "Co", "Co", "Co", "Co", "Co", "Co", "Co", "Co", "Co", "Co", "Co", "Co", "Co", "Co", "Co", "Co", "Co", "Co", "Co", "Co", "Co", "Co", "Co", "Co", "Co", "Co", "Co", "Co", "Co", "Co", "Co", "Co", "Co", "Co", "Co", "Co", "Co", "Co", "Co", "Co", "Co", "Co", "Co", "Co", "Co", "Co", "Co", "Co", "Co", "Co", "Co", "Co", "Co", "Co", "Co", "Co", "Co", "Co", "Co", "Co", "Co", "Co", "Co", "Co", "Co", "Co", "Co", "Co", "Co", "Co", "Co", "Co", "Co", "Co", "Co"], "positions_A": [[-9.982, -3.389, 21.037], [-10.057, -3.532, 18.19], [-10.019, -1.1, 22.371], [-9.886, -1.228, 16.744], [-11.991, 0.099, 21.064], [-11.844, 0.013, 18.216], [-11.995, 2.376, 22.434], [-12.003, 2.432, 17.022], [-7.972, 0.062, 21.178], [-7.937, -0.064, 18.343], [-7.958, 2.414, 22.397], [-8.038, 2.272, 17.012], [-9.998, 3.551, 21.181], [-9.971, 3.5, 18.385], [-10.019, 5.879, 22.411], [-9.88, 5.792, 17.026], [-3.999, 0.074, 21.179], [-4.08, -0.005, 18.346], [-3.991, 2.438, 22.337], [-4.083, 2.266, 16.757], [-5.998, 3.559, 21.005], [-5.989, 3.644, 18.138], [-5.955, 5.842, 22.358], [-5.916, 6.013, 16.715], [-7.983, 7.046, 21.178], [-7.908, 7.054, 18.342], [-7.985, 9.335, 22.506], [-7.993, 9.274, 16.7], [-7.505, -4.58, 14.785], [-5.162, -3.854, 14.735], [-6.952, -2.197, 14.734], [-8.768, -0.544, 14.741], [-4.634, -1.45, 14.732], [-6.438, 0.182, 14.733], [-8.228, 1.852, 14.782], [-2.295, -0.74, 14.784], [-4.098, 0.931, 14.743], [-5.896, 2.554, 14.711], [-7.712, 4.192, 14.688], [0.003, -0.001, 14.677], [-1.776, 1.636, 14.686], [-3.576, 3.283, 14.732], [-5.386, 4.919, 14.732], [-1.264, 4.025, 14.712], [-3.053, 5.668, 14.732], [-4.857, 7.296, 14.727], [-2.53, 8.052, 14.688], [-7.909, -3.227, 12.819], [-5.589, -2.496, 12.819], [-7.382, -0.852, 12.819], [-9.174, 0.792, 12.819], [-5.062, -0.122, 12.819], [-6.854, 1.522, 12.819], [-8.647, 3.166, 12.819], [-2.742, 0.609, 12.819], [-4.534, 2.253, 12.819], [-6.327, 3.896, 12.819], [-6.116, -4.871, 12.819], [-0.422, 1.339, 12.819], [-2.214, 2.983, 12.819], [-4.007, 4.627, 12.819], [-5.8, 6.271, 12.819], [-1.687, 5.358, 12.819], [-3.48, 7.001, 12.819], [-3.269, -1.766, 12.819], [-2.953, 9.376, 12.819], [-7.487, -4.566, 10.859], [-5.167, -3.836, 10.859], [-6.96, -2.192, 10.859], [-8.752, -0.548, 10.859], [-4.64, -1.461, 10.859], [-6.432, 0.183, 10.859], [-8.225, 1.826, 10.859], [-2.32, -0.731, 10.859], [-4.113, 0.913, 10.859], [-5.905, 2.557, 10.859], [-7.698, 4.201, 10.859], [0.0, 0.0, 10.859], [-1.793, 1.644, 10.859], [-3.585, 3.288, 10.859], [-5.378, 4.931, 10.859], [-1.265, 4.018, 10.859], [-3.058, 5.662, 10.859], [-4.851, 7.306, 10.859], [-2.531, 8.036, 10.859], [-7.909, -3.227, 8.901], [-5.589, -2.496, 8.901], [-7.382, -0.852, 8.901], [-9.174, 0.792, 8.901], [-5.062, -0.122, 8.901], [-6.854, 1.522, 8.901], [-8.647, 3.166, 8.901], [-2.742, 0.609, 8.901], [-4.534, 2.253, 8.901], [-6.327, 3.896, 8.901], [-6.116, -4.871, 8.901], [-0.422, 1.339, 8.901], [-2.214, 2.983, 8.901], [-4.007, 4.627, 8.901], [-5.8, 6.271, 8.901], [-1.687, 5.358, 8.901], [-3.48, 7.001, 8.901], [-3.269, -1.766, 8.901], [-2.953, 9.376, 8.901], [-7.487, -4.566, 7.0], [-5.167, -3.836, 7.0], [-6.96, -2.192, 7.0], [-8.752, -0.548, 7.0], [-4.64, -1.461, 7.0], [-6.432, 0.183, 7.0], [-8.225, 1.826, 7.0], [-2.32, -0.731, 7.0], [-4.113, 0.913, 7.0], [-5.905, 2.557, 7.0], [-7.698, 4.201, 7.0], [0.0, 0.0, 7.0], [-1.793, 1.644, 7.0], [-3.585, 3.288, 7.0], [-5.378, 4.931, 7.0], [-1.265, 4.018, 7.0], [-3.058, 5.662, 7.0], [-4.851, 7.306, 7.0], [-2.531, 8.036, 7.0]]}, "structure_after_dft": {"cell_A": [[-2.004, 10.411, 0.0], [-8.014, -6.941, 0.0], [0.0, 0.0, 29.506]], "symbols": ["In", "In", "Se", "Se", "In", "In", "Se", "Se", "In", "In", "Se", "Se", "In", "In", "Se", "Se", "In", "In", "Se", "Se", "In", "In", "Se", "Se", "In", "In", "Se", "Se", "Co", "Co", "Co", "Co", "Co", "Co", "Co", "Co", "Co", "Co", "Co", "Co", "Co", "Co", "Co", "Co", "Co", "Co", "Co", "Co", "Co", "Co", "Co", "Co", "Co", "Co", "Co", "Co", "Co", "Co", "Co", "Co", "Co", "Co", "Co", "Co", "Co", "Co", "Co", "Co", "Co", "Co", "Co", "Co", "Co", "Co", "Co", "Co", "Co", "Co", "Co", "Co", "Co", "Co", "Co", "Co", "Co", "Co", "Co", "Co", "Co", "Co", "Co", "Co", "Co", "Co", "Co", "Co", "Co", "Co", "Co", "Co", "Co", "Co", "Co", "Co", "Co", "Co", "Co", "Co", "Co", "Co", "Co", "Co", "Co", "Co", "Co", "Co", "Co", "Co", "Co", "Co", "Co", "Co", "Co"], "positions_A": [[-9.984, -3.415, 21.308], [-10.01, -3.446, 18.497], [-10.012, -1.11, 22.596], [-9.971, -1.155, 17.059], [-11.998, 0.057, 21.296], [-11.967, 0.022, 18.481], [-12.004, 2.35, 22.619], [-12.005, 2.403, 17.245], [-7.99, 0.053, 21.36], [-7.953, -0.038, 18.545], [-7.973, 2.372, 22.634], [-8.028, 2.311, 17.24], [-9.99, 3.522, 21.392], [-9.989, 3.504, 18.612], [-9.999, 5.851, 22.624], [-9.942, 5.801, 17.248], [-3.987, 0.062, 21.356], [-4.058, 0.037, 18.544], [-3.979, 2.389, 22.596], [-4.013, 2.35, 17.087], [-5.992, 3.517, 21.306], [-5.991, 3.539, 18.492], [-5.968, 5.827, 22.59], [-5.974, 5.85, 17.063], [-7.982, 7.0, 21.353], [-7.95, 7.046, 18.539], [-7.987, 9.309, 22.636], [-7.981, 9.294, 16.991], [-7.498, -4.567, 14.865], [-5.164, -3.839, 14.802], [-6.955, -2.194, 14.795], [-8.757, -0.547, 14.805], [-4.638, -1.457, 14.801], [-6.436, 0.182, 14.8], [-8.221, 1.84, 14.862], [-2.31, -0.738, 14.864], [-4.11, 0.918, 14.798], [-5.906, 2.551, 14.766], [-7.7, 4.205, 14.761], [0.0, 0.0, 14.748], [-1.794, 1.641, 14.759], [-3.584, 3.288, 14.825], [-5.374, 4.929, 14.819], [-1.26, 4.023, 14.767], [-3.064, 5.661, 14.819], [-4.857, 7.309, 14.769], [-2.526, 8.037, 14.76], [-7.909, -3.227, 12.84], [-5.589, -2.496, 12.84], [-7.382, -0.852, 12.84], [-9.174, 0.792, 12.84], [-5.062, -0.122, 12.84], [-6.854, 1.522, 12.84], [-8.647, 3.166, 12.84], [-2.742, 0.609, 12.84], [-4.534, 2.253, 12.84], [-6.327, 3.896, 12.84], [-6.116, -4.871, 12.84], [-0.422, 1.339, 12.84], [-2.214, 2.983, 12.84], [-4.007, 4.627, 12.84], [-5.8, 6.271, 12.84], [-1.687, 5.358, 12.84], [-3.48, 7.001, 12.84], [-3.269, -1.766, 12.84], [-2.953, 9.376, 12.84], [-7.487, -4.566, 10.795], [-5.167, -3.836, 10.795], [-6.96, -2.192, 10.795], [-8.752, -0.548, 10.795], [-4.64, -1.461, 10.795], [-6.432, 0.183, 10.795], [-8.225, 1.826, 10.795], [-2.32, -0.731, 10.795], [-4.113, 0.913, 10.795], [-5.905, 2.557, 10.795], [-7.698, 4.201, 10.795], [0.0, 0.0, 10.795], [-1.793, 1.644, 10.795], [-3.585, 3.288, 10.795], [-5.378, 4.931, 10.795], [-1.265, 4.018, 10.795], [-3.058, 5.662, 10.795], [-4.851, 7.306, 10.795], [-2.531, 8.036, 10.795], [-7.909, -3.227, 8.752], [-5.589, -2.496, 8.752], [-7.382, -0.852, 8.752], [-9.174, 0.792, 8.752], [-5.062, -0.122, 8.752], [-6.854, 1.522, 8.752], [-8.647, 3.166, 8.752], [-2.742, 0.609, 8.752], [-4.534, 2.253, 8.752], [-6.327, 3.896, 8.752], [-6.116, -4.871, 8.752], [-0.422, 1.339, 8.752], [-2.214, 2.983, 8.752], [-4.007, 4.627, 8.752], [-5.8, 6.271, 8.752], [-1.687, 5.358, 8.752], [-3.48, 7.001, 8.752], [-3.269, -1.766, 8.752], [-2.953, 9.376, 8.752], [-7.487, -4.566, 6.791], [-5.167, -3.836, 6.791], [-6.96, -2.192, 6.791], [-8.752, -0.548, 6.791], [-4.64, -1.461, 6.791], [-6.432, 0.183, 6.791], [-8.225, 1.826, 6.791], [-2.32, -0.731, 6.791], [-4.113, 0.913, 6.791], [-5.905, 2.557, 6.791], [-7.698, 4.201, 6.791], [0.0, 0.0, 6.791], [-1.793, 1.644, 6.791], [-3.585, 3.288, 6.791], [-5.378, 4.931, 6.791], [-1.265, 4.018, 6.791], [-3.058, 5.662, 6.791], [-4.851, 7.306, 6.791], [-2.531, 8.036, 6.791]]}}, {"contact_thickness": "6 planes", "contact_strains": [-0.0128, -0.0128], "area_A2": 97.34, "weight": 0.5, "values": {"electron_barrier_eV": 0.293, "hole_barrier_eV": 2.119, "work_function_of_slab_underside_eV": 5.184, "vacuum_level_change_on_adding_sheet_eV": -0.752, "rigid_work_of_separation_J_per_m2": 0.954, "spacing_between_outer_planes_A": 2.32}, "largest_force_eV_per_A": 0.02, "structure_from_learned_potential": {"cell_A": [[-2.004, 10.411, 0.0], [-8.014, -6.941, 0.0], [0.0, 0.0, 31.456]], "symbols": ["In", "In", "Se", "Se", "In", "In", "Se", "Se", "In", "In", "Se", "Se", "In", "In", "Se", "Se", "In", "In", "Se", "Se", "In", "In", "Se", "Se", "In", "In", "Se", "Se", "Co", "Co", "Co", "Co", "Co", "Co", "Co", "Co", "Co", "Co", "Co", "Co", "Co", "Co", "Co", "Co", "Co", "Co", "Co", "Co", "Co", "Co", "Co", "Co", "Co", "Co", "Co", "Co", "Co", "Co", "Co", "Co", "Co", "Co", "Co", "Co", "Co", "Co", "Co", "Co", "Co", "Co", "Co", "Co", "Co", "Co", "Co", "Co", "Co", "Co", "Co", "Co", "Co", "Co", "Co", "Co", "Co", "Co", "Co", "Co", "Co", "Co", "Co", "Co", "Co", "Co", "Co", "Co", "Co", "Co", "Co", "Co", "Co", "Co", "Co", "Co", "Co", "Co", "Co", "Co", "Co", "Co", "Co", "Co", "Co", "Co", "Co", "Co", "Co", "Co", "Co", "Co", "Co", "Co", "Co", "Co", "Co", "Co", "Co", "Co", "Co", "Co", "Co", "Co", "Co", "Co", "Co", "Co", "Co", "Co", "Co", "Co", "Co", "Co"], "positions_A": [[-9.982, -3.386, 22.989], [-10.055, -3.53, 20.141], [-10.017, -1.097, 24.323], [-9.884, -1.227, 18.694], [-11.99, 0.102, 23.016], [-11.842, 0.012, 20.168], [-11.994, 2.378, 24.386], [-12.001, 2.432, 18.974], [-7.972, 0.065, 23.128], [-7.936, -0.064, 20.294], [-7.956, 2.416, 24.347], [-8.035, 2.272, 18.963], [-9.997, 3.554, 23.132], [-9.968, 3.502, 20.336], [-10.018, 5.882, 24.363], [-9.877, 5.796, 18.978], [-3.998, 0.076, 23.13], [-4.079, -0.005, 20.297], [-3.99, 2.441, 24.287], [-4.08, 2.267, 18.709], [-5.997, 3.562, 22.954], [-5.986, 3.647, 20.086], [-5.954, 5.844, 24.308], [-5.914, 6.016, 18.664], [-7.982, 7.048, 23.128], [-7.904, 7.058, 20.292], [-7.984, 9.337, 24.456], [-7.991, 9.277, 18.649], [-7.505, -4.579, 16.736], [-5.162, -3.853, 16.685], [-6.952, -2.197, 16.684], [-8.767, -0.544, 16.692], [-4.634, -1.45, 16.683], [-6.438, 0.183, 16.684], [-8.227, 1.853, 16.733], [-2.294, -0.74, 16.735], [-4.098, 0.931, 16.693], [-5.896, 2.555, 16.661], [-7.711, 4.192, 16.639], [0.003, -0.0, 16.628], [-1.776, 1.636, 16.637], [-3.576, 3.283, 16.683], [-5.385, 4.919, 16.683], [-1.264, 4.025, 16.663], [-3.053, 5.668, 16.683], [-4.856, 7.296, 16.678], [-2.53, 8.053, 16.639], [-7.909, -3.227, 14.77], [-5.589, -2.496, 14.77], [-7.382, -0.852, 14.77], [-9.174, 0.792, 14.77], [-5.062, -0.122, 14.77], [-6.854, 1.522, 14.77], [-8.647, 3.166, 14.77], [-2.742, 0.609, 14.77], [-4.534, 2.253, 14.77], [-6.327, 3.896, 14.77], [-6.116, -4.871, 14.77], [-0.422, 1.339, 14.77], [-2.214, 2.983, 14.77], [-4.007, 4.627, 14.77], [-5.8, 6.271, 14.77], [-1.687, 5.358, 14.77], [-3.48, 7.001, 14.77], [-3.269, -1.766, 14.77], [-2.953, 9.376, 14.77], [-7.487, -4.566, 12.81], [-5.167, -3.836, 12.81], [-6.96, -2.192, 12.81], [-8.752, -0.548, 12.81], [-4.64, -1.461, 12.81], [-6.432, 0.183, 12.81], [-8.225, 1.826, 12.81], [-2.32, -0.731, 12.81], [-4.113, 0.913, 12.81], [-5.905, 2.557, 12.81], [-7.698, 4.201, 12.81], [0.0, 0.0, 12.81], [-1.793, 1.644, 12.81], [-3.585, 3.288, 12.81], [-5.378, 4.931, 12.81], [-1.265, 4.018, 12.81], [-3.058, 5.662, 12.81], [-4.851, 7.306, 12.81], [-2.531, 8.036, 12.81], [-7.909, -3.227, 10.86], [-5.589, -2.496, 10.86], [-7.382, -0.852, 10.86], [-9.174, 0.792, 10.86], [-5.062, -0.122, 10.86], [-6.854, 1.522, 10.86], [-8.647, 3.166, 10.86], [-2.742, 0.609, 10.86], [-4.534, 2.253, 10.86], [-6.327, 3.896, 10.86], [-6.116, -4.871, 10.86], [-0.422, 1.339, 10.86], [-2.214, 2.983, 10.86], [-4.007, 4.627, 10.86], [-5.8, 6.271, 10.86], [-1.687, 5.358, 10.86], [-3.48, 7.001, 10.86], [-3.269, -1.766, 10.86], [-2.953, 9.376, 10.86], [-7.487, -4.566, 8.901], [-5.167, -3.836, 8.901], [-6.96, -2.192, 8.901], [-8.752, -0.548, 8.901], [-4.64, -1.461, 8.901], [-6.432, 0.183, 8.901], [-8.225, 1.826, 8.901], [-2.32, -0.731, 8.901], [-4.113, 0.913, 8.901], [-5.905, 2.557, 8.901], [-7.698, 4.201, 8.901], [0.0, 0.0, 8.901], [-1.793, 1.644, 8.901], [-3.585, 3.288, 8.901], [-5.378, 4.931, 8.901], [-1.265, 4.018, 8.901], [-3.058, 5.662, 8.901], [-4.851, 7.306, 8.901], [-2.531, 8.036, 8.901], [-7.909, -3.227, 7.0], [-5.589, -2.496, 7.0], [-7.382, -0.852, 7.0], [-9.174, 0.792, 7.0], [-5.062, -0.122, 7.0], [-6.854, 1.522, 7.0], [-8.647, 3.166, 7.0], [-2.742, 0.609, 7.0], [-4.534, 2.253, 7.0], [-6.327, 3.896, 7.0], [-6.116, -4.871, 7.0], [-0.422, 1.339, 7.0], [-2.214, 2.983, 7.0], [-4.007, 4.627, 7.0], [-5.8, 6.271, 7.0], [-1.687, 5.358, 7.0], [-3.48, 7.001, 7.0], [-3.269, -1.766, 7.0], [-2.953, 9.376, 7.0]]}, "structure_after_dft": {"cell_A": [[-2.004, 10.411, 0.0], [-8.014, -6.941, 0.0], [0.0, 0.0, 31.456]], "symbols": ["In", "In", "Se", "Se", "In", "In", "Se", "Se", "In", "In", "Se", "Se", "In", "In", "Se", "Se", "In", "In", "Se", "Se", "In", "In", "Se", "Se", "In", "In", "Se", "Se", "Co", "Co", "Co", "Co", "Co", "Co", "Co", "Co", "Co", "Co", "Co", "Co", "Co", "Co", "Co", "Co", "Co", "Co", "Co", "Co", "Co", "Co", "Co", "Co", "Co", "Co", "Co", "Co", "Co", "Co", "Co", "Co", "Co", "Co", "Co", "Co", "Co", "Co", "Co", "Co", "Co", "Co", "Co", "Co", "Co", "Co", "Co", "Co", "Co", "Co", "Co", "Co", "Co", "Co", "Co", "Co", "Co", "Co", "Co", "Co", "Co", "Co", "Co", "Co", "Co", "Co", "Co", "Co", "Co", "Co", "Co", "Co", "Co", "Co", "Co", "Co", "Co", "Co", "Co", "Co", "Co", "Co", "Co", "Co", "Co", "Co", "Co", "Co", "Co", "Co", "Co", "Co", "Co", "Co", "Co", "Co", "Co", "Co", "Co", "Co", "Co", "Co", "Co", "Co", "Co", "Co", "Co", "Co", "Co", "Co", "Co", "Co", "Co", "Co"], "positions_A": [[-9.98, -3.408, 23.285], [-10.011, -3.45, 20.471], [-10.009, -1.104, 24.576], [-9.964, -1.156, 19.031], [-11.996, 0.063, 23.279], [-11.957, 0.028, 20.462], [-11.999, 2.355, 24.604], [-12.003, 2.407, 19.217], [-7.986, 0.059, 23.345], [-7.952, -0.034, 20.529], [-7.968, 2.381, 24.614], [-8.028, 2.312, 19.211], [-9.988, 3.528, 23.372], [-9.986, 3.508, 20.589], [-9.999, 5.855, 24.606], [-9.936, 5.805, 19.221], [-3.983, 0.066, 23.341], [-4.055, 0.037, 20.528], [-3.977, 2.396, 24.572], [-4.018, 2.347, 19.055], [-5.989, 3.523, 23.28], [-5.993, 3.548, 20.462], [-5.967, 5.83, 24.57], [-5.967, 5.865, 19.033], [-7.981, 7.006, 23.339], [-7.946, 7.047, 20.524], [-7.984, 9.314, 24.624], [-7.982, 9.295, 18.97], [-7.498, -4.567, 16.842], [-5.162, -3.84, 16.789], [-6.955, -2.191, 16.782], [-8.759, -0.548, 16.791], [-4.64, -1.457, 16.787], [-6.435, 0.18, 16.786], [-8.221, 1.84, 16.839], [-2.311, -0.738, 16.841], [-4.11, 0.92, 16.786], [-5.906, 2.552, 16.759], [-7.699, 4.204, 16.752], [-0.0, 0.0, 16.74], [-1.794, 1.642, 16.75], [-3.585, 3.289, 16.805], [-5.375, 4.929, 16.801], [-1.26, 4.022, 16.76], [-3.062, 5.661, 16.801], [-4.856, 7.309, 16.762], [-2.528, 8.036, 16.751], [-7.909, -3.227, 14.843], [-5.589, -2.496, 14.843], [-7.382, -0.852, 14.843], [-9.174, 0.792, 14.843], [-5.062, -0.122, 14.843], [-6.854, 1.522, 14.843], [-8.647, 3.166, 14.843], [-2.742, 0.609, 14.843], [-4.534, 2.253, 14.843], [-6.327, 3.896, 14.843], [-6.116, -4.871, 14.843], [-0.422, 1.339, 14.843], [-2.214, 2.983, 14.843], [-4.007, 4.627, 14.843], [-5.8, 6.271, 14.843], [-1.687, 5.358, 14.843], [-3.48, 7.001, 14.843], [-3.269, -1.766, 14.843], [-2.953, 9.376, 14.843], [-7.487, -4.566, 12.76], [-5.167, -3.836, 12.76], [-6.96, -2.192, 12.76], [-8.752, -0.548, 12.76], [-4.64, -1.461, 12.76], [-6.432, 0.183, 12.76], [-8.225, 1.826, 12.76], [-2.32, -0.731, 12.76], [-4.113, 0.913, 12.76], [-5.905, 2.557, 12.76], [-7.698, 4.201, 12.76], [0.0, 0.0, 12.76], [-1.793, 1.644, 12.76], [-3.585, 3.288, 12.76], [-5.378, 4.931, 12.76], [-1.265, 4.018, 12.76], [-3.058, 5.662, 12.76], [-4.851, 7.306, 12.76], [-2.531, 8.036, 12.76], [-7.909, -3.227, 10.786], [-5.589, -2.496, 10.786], [-7.382, -0.852, 10.786], [-9.174, 0.792, 10.786], [-5.062, -0.122, 10.786], [-6.854, 1.522, 10.786], [-8.647, 3.166, 10.786], [-2.742, 0.609, 10.786], [-4.534, 2.253, 10.786], [-6.327, 3.896, 10.786], [-6.116, -4.871, 10.786], [-0.422, 1.339, 10.786], [-2.214, 2.983, 10.786], [-4.007, 4.627, 10.786], [-5.8, 6.271, 10.786], [-1.687, 5.358, 10.786], [-3.48, 7.001, 10.786], [-3.269, -1.766, 10.786], [-2.953, 9.376, 10.786], [-7.487, -4.566, 8.706], [-5.167, -3.836, 8.706], [-6.96, -2.192, 8.706], [-8.752, -0.548, 8.706], [-4.64, -1.461, 8.706], [-6.432, 0.183, 8.706], [-8.225, 1.826, 8.706], [-2.32, -0.731, 8.706], [-4.113, 0.913, 8.706], [-5.905, 2.557, 8.706], [-7.698, 4.201, 8.706], [0.0, 0.0, 8.706], [-1.793, 1.644, 8.706], [-3.585, 3.288, 8.706], [-5.378, 4.931, 8.706], [-1.265, 4.018, 8.706], [-3.058, 5.662, 8.706], [-4.851, 7.306, 8.706], [-2.531, 8.036, 8.706], [-7.909, -3.227, 6.767], [-5.589, -2.496, 6.767], [-7.382, -0.852, 6.767], [-9.174, 0.792, 6.767], [-5.062, -0.122, 6.767], [-6.854, 1.522, 6.767], [-8.647, 3.166, 6.767], [-2.742, 0.609, 6.767], [-4.534, 2.253, 6.767], [-6.327, 3.896, 6.767], [-6.116, -4.871, 6.767], [-0.422, 1.339, 6.767], [-2.214, 2.983, 6.767], [-4.007, 4.627, 6.767], [-5.8, 6.271, 6.767], [-1.687, 5.358, 6.767], [-3.48, 7.001, 6.767], [-3.269, -1.766, 6.767], [-2.953, 9.376, 6.767]]}}], "notes_on_the_results": {"notes": ["some of the sheet's atoms lie about a bond's length from the contact's, so mixed states may lie in its gap"]}, "run_times": ["starting structure from the learned potential PET-MAD, 2 runs (123 to 142 atoms): 64 to 69 s each on 16 vCPUs (AMD EPYC).", "r²SCAN+rVV10 relaxation in our DFT code, 2 runs (123 to 142 atoms): 2,365 to 3,526 s each on 60 vCPUs (AMD EPYC).", "r²SCAN+rVV10 single point in our DFT code, 2 runs (123 to 142 atoms): 1,080 to 1,508 s each on 60 vCPUs (AMD EPYC).", "r²SCAN+rVV10 single points on the whole and its two parts in our DFT code, 2 runs (123 to 142 atoms): 1,086 to 1,283 s each on 60 vCPUs (AMD EPYC)."]}